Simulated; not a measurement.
{"formula": "BiTeI", "space_group": "P3m1", "property": "relaxed structure and ground state", "method": {"name": "vdW-DF3-opt2", "program": "VASP 6.6.1", "in_general": "The crystal is relaxed with density functional theory in VASP, a plane-wave PAW code, using vdW-DF3-opt2, a nonlocal van der Waals functional, with spin. DFT starts from a learned potential's guess (PET-MAD or PET-OMat) where that lies near the starting structure, and from the starting structure too where the guess goes far. A few collinear magnetic orders are tried wherever a moment survives, and the relaxation keeps the starting symmetry unless such an order lowers it. All this is at 0 K, for perfectly ordered crystals, without zero-point energy, spin–orbit coupling or a Hubbard U. VASP gives the energies, forces and stresses, and our own optimiser moves the atoms and the cell, with the stress corrected for the finite cutoff.", "caveats": ["Spin–orbit coupling, which is left out, may narrow or close this gap. In our tests on 266 insulators with bismuth, pooled over methods from PBE and r²SCAN to hybrids and G₀W₀, it took 0.45 eV off the gap in the median, and up to 1.7.", "It is sometimes given in P3, a subgroup of this structure's P3m1."]}, "values": {"volume_Å3_per_atom": 37.86, "density_g_per_cm3": 6.78, "formation_energy_eV_per_atom": -0.347, "band_gap_eV": 1.09, "least_direct_gap_eV": 1.11, "magnetic_order": "none"}, "structure": {"cell": {"a": 4.368, "c": 6.875}, "sites": [["Bi", "1a", 0, 0, 0], ["Te", "1b", "1/3", "2/3", 0.2502], ["I", "1c", "2/3", "1/3", 0.6923]], "relaxed_in": "vdW-DF3-opt2", "starting_structure": "a calculated one from the Materials Project", "before_relaxation": {"space_group": "P3m1", "cell": {"a": 4.396, "c": 7.223}, "sites": [["Bi", "1a", 0, 0, 0], ["Te", "1b", "1/3", "2/3", 0.2345], ["I", "1c", "2/3", "1/3", 0.7102]]}}, "notes_on_the_results": {"notes": ["Relaxed BiTeI: space group P3m1, 3 atoms in the primitive cell, 37.86 Å³ per atom, 6.78 g/cm³", "Neighbours: Bi has 3 Te at 3.05 Å and 3 I at 3.29 Å [BiTe₃I₃ octahedron, angles 83 to 93°]. Te has 3 Bi at 3.05 Å. I has 3 Bi at 3.29 Å.", "The strongest bonds, judged by their lengths, form layers, and the shortest contact between those is Te–I at 3.95 Å.", "Formation energy: −0.347 eV per atom, from rhombohedral Bi (space group R-3m), trigonal Te (space group P3_121) and solid I₂ (space group Cmce).", "Magnetism: no moments survive from a start with parallel spins.", "Band gap (vdW-DF3-opt2): 1.09 eV, indirect, from a point near k = (0.04, 0, 0.48) to A. At their nearest, the two edges' k-points lie 0.07 Å⁻¹ apart. The least direct gap is 1.11 eV, at A. Spin–orbit coupling, which is left out, may narrow or close this gap. In our tests on 266 insulators with bismuth, pooled over methods from PBE and r²SCAN to hybrids and G₀W₀, it took 0.45 eV off the gap in the median, and up to 1.7. Here k is in the reciprocal axes of the conventional cell."]}, "run_times": {"this_calculation": ["VASP, vdW-DF3-opt2 single point (3 atoms, 48 k-points, spin-polarised, light settings): 20 s on 16 vCPUs (AMD EPYC).", "The learned potential PET-OMat, finite-difference Hessian to precondition DFT's relaxation, 2 runs (3 atoms): 8 s each on 4 vCPUs (AMD EPYC).", "VASP, vdW-DF3-opt2 relaxation, 2 runs (3 atoms): 62 s (48 k-points, 5 steps) and 1.8 min (240 k-points, 3 steps) on 16 vCPUs.", "VASP, vdW-DF3-opt2 single point with band energies, 3 runs (3 atoms, 108 k-points): from 25 s (bands at 19 k-points) to 41 s (bands at 102 k-points) on 16 vCPUs, summing to 96 s.", "Together these used 78 vCPU-minutes."]}}